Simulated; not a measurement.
{"formula": "Nb3CrGa2C2", "space_group": "P3m1", "property": "orbital make-up of the electronic states", "method": {"name": "r²SCAN, with Löwdin's projections of the states", "program": "our DFT code", "known_error": "In our tests on 61 crystals, our DFT code and VASP agreed within 0.05 eV on a centre and 1 point on a share nine times in ten, but another choice of orbitals often changes a share by 10 to 60% of itself, and typically moves a centre by 0.1 eV, or by 0.3 for an early metal's d and 0.7 for a metal's p."}, "notes": ["Our DFT code projects the states on free atoms' orbitals, made orthogonal by Löwdin's method, and our own script averages over energy, so counts and shares are approximate.", "A shell's centre is the mean energy of the middle 80% of its filled states, over all its element's atoms, and its marks are the means around their 10% and 90% points. Its count includes its share of the bonds, so a formally empty shell has one too.", "Energies are from the Fermi level, and states are counted down to −17 eV. A shell may have gaps between its marks, so its centre is a mean and needn't be a level. Weight in a distant band can pull a mark far out, and the centre too.", "Densities of states are of both spins, and are converged to about 5%, except beside narrow peaks and in dips. Those at the Fermi level are averaged over about 0.1 eV, so beside a steep edge they take in its tail.", "The rest of the states lies in shells that aren't named, such as most elements' outer s, or in no orbital, as between the atoms. Most metals' empty p shells aren't projected on, so their neighbours' counts and shares take in part of that weight.", "The remaining notes are on the crystal's structure and ground state.", "r²SCAN puts the magnetic metals Cr, Fe and Co too low in energy beside many of their compounds, so one that has been made can seem unstable, most of all where that element is among its competing phases.", "r²SCAN can give a metal moments that are too large, or that the real one lacks, and can choose the wrong order."], "caution": "The crystal's structure or ground state is in some doubt; see the notes after the results.", "structure": {"cell": {"a": 3.097, "c": 13.391}, "sites": [["Nb", "1a", 0, 0, 0], ["Nb", "1a", 0, 0, 0.327], ["Nb", "1b", "1/3", "2/3", 0.5118], ["Cr", "1b", "1/3", "2/3", 0.8324], ["Ga", "1a", 0, 0, 0.6768], ["Ga", "1b", "1/3", "2/3", 0.163], ["C", "1c", "2/3", "1/3", 0.4199], ["C", "1c", "2/3", "1/3", 0.9019]], "relaxed_in": "r²SCAN", "starting_structure": "a calculated one from the Open Quantum Materials Database"}, "values": {"filled_shells": {"Nb 4d": {"electrons_per_atom": 4.1, "centre_eV": -3.26, "lower_mark_eV": null, "upper_mark_eV": -0.7}, "Cr 3d": {"electrons_per_atom": 4.9, "centre_eV": -2.49, "lower_mark_eV": -5.8, "upper_mark_eV": -0.5}, "Ga 4s": {"electrons_per_atom": 1.1, "centre_eV": -6.37, "lower_mark_eV": -8.9, "upper_mark_eV": -3.2}, "Ga 4p": {"electrons_per_atom": 2.1, "centre_eV": -3.02, "lower_mark_eV": -7.4, "upper_mark_eV": -1.1}, "C 2p": {"electrons_per_atom": 3.2, "centre_eV": -4.65, "lower_mark_eV": -6.0, "upper_mark_eV": -2.9}}, "states_at_the_fermi_level_per_eV_per_atom": 0.4, "mean_states_per_eV_per_atom_in_ranges_from_the_fermi_level": {"−1.5 to 0 eV": 0.45, "−0.3 to 0 eV": 0.4, "0 to 0.3 eV": 0.39, "0 to 1.5 eV": 0.5}, "shares_at_the_fermi_level_percent": {"Nb 4d": 67, "Cr 3d": 20, "Ga 4p": 7, "C 2p": 4, "the rest": 2}, "states_at_the_fermi_level_per_eV_per_atom_of_its_element": {"Nb 4d": 0.71, "Cr 3d": 0.62, "Ga 4s": 0.008, "Ga 4p": 0.11, "C 2p": 0.06}}, "ground_state": {"method": "r²SCAN", "program": "our DFT code", "energy_above_hull_meV_per_atom": 55, "magnetic_order": "ferromagnetic", "kind_of_order_is_decided_in_this_method": false}, "notes_on_the_results": {"notes": ["Part of Nb 4d lies far down, among the s bands, which pull its lower mark down to −7.8 eV, so that isn't given as a value.", "Within 1.5 eV of the Fermi level the density of states, per eV and atom and averaged over about 0.1 eV, is highest (0.72) at the upper end of that range. Within 1.5 eV of the Fermi level it is lowest (0.36) at −0.75 eV.", "The remaining notes are on the crystal's structure and ground state.", "The magnetic order is undecided, since the lowest states are too close to rank with confidence."]}, "run_times": {"this_property": ["Our DFT code, r²SCAN single point with density of states (8 atoms, 507 k-points, 2,880-point k-mesh for the density of states, spin-polarised): 45 s on 16 vCPUs (AMD EPYC)."]}}